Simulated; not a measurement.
{"formula": "ThFeAsN", "space_group": "P4/nmm", "property": "electric field gradients and quadrupole couplings", "method": {"name": "r²SCAN", "program": "dft", "known_error": "In our tests on 74 crystals, none a known magnet or with a U, 83 quadrupole couplings lay typically 10% from the measured ones, but small ones can be far off, and in four salts with nearly degenerate d orbitals Fe's Mössbauer splittings were mostly 1.6 to 3 times too large."}, "notes": ["The gradients are for atoms at rest. Vzz is the tensor's principal value of largest size. A coupling is the size of eQVzz/h, for the isotope's tabulated quadrupole moment Q (Stone, IAEA, INDC(NDS)-0833, 2021).", "Spin–orbit coupling is left out, which can move the gradients at and beside Th. In our tests it moved some heavy elements' by next to nothing, and Bi's in Bi₂Se₃ by over half.", "We haven't compared a gradient at Th with measurement, so the known error doesn't cover it.", "The gradients are those of the magnetic state, whose order, uneven filling of the orbitals or slight distortion can give a site a gradient or an asymmetry that the structure's symmetry forbids. Where it makes a site's atoms differ, the largest is given. An NQR line leaves out the hyperfine field of that order, which would split it.", "The remaining notes are on the crystal's structure and ground state.", "In square sheets of Fe in tetrahedra, r²SCAN gives moments that are too large, and often a gap. Real crystals with such sheets are mostly metals, with smaller moments or, as in FeSe and LiFeAs, no magnetic order.", "r²SCAN can choose the wrong magnetic order, or give one to a crystal that really has none."], "caution": "The crystal's structure or ground state is in some doubt; see the notes after the results.", "values": {"sites": {"Th": {"Vzz_1e21_V_per_m2": 25.5, "asymmetry": 0.15, "isotope": "229Th", "quadrupole_coupling_size_MHz": 1916, "highest_NQR_line_MHz": 572}, "Fe": {"Vzz_1e21_V_per_m2": 2.06, "asymmetry": 0.45}, "As": {"Vzz_1e21_V_per_m2": -2.02, "asymmetry": 0.31, "Vzz_axis": "along c", "isotope": "75As", "quadrupole_coupling_size_MHz": 15.2, "highest_NQR_line_MHz": 7.72}, "N": {"Vzz_1e21_V_per_m2": 0.85, "asymmetry": 0.34, "isotope": "14N", "quadrupole_coupling_size_MHz": 0.422, "highest_NQR_line_MHz": 0.353}}}, "structure": {"origin_choice": 2, "cell": {"a": 4.059, "c": 8.803}, "sites": [["Th", "2c", 0.25, 0.25, 0.3683], ["Fe", "2a", 0.75, 0.25, 0], ["As", "2c", 0.25, 0.25, 0.8445], ["N", "2b", 0.75, 0.25, 0.5]], "relaxed_in": "r²SCAN", "starting_structure": "a calculated one from the Open Quantum Materials Database"}, "ground_state": {"method": "r²SCAN", "program": "dft", "energy_above_hull_meV_per_atom": 0, "magnetic_order": "antiferromagnetic"}, "notes_on_the_results": {"notes": ["By Löwdin's projections, As's p orbital along the axis of Vzz holds 1.38 electrons, and the two across it 1.36 each on average. These counts move charge from anions to cations, so they compare only between sites with like neighbours, and to about 0.03 electron. In our tests an imbalance of under 0.2 electron followed the gradient poorly.", "The remaining notes are on the crystal's structure and ground state.", "In its magnetic order, a distortion strains the crystal by up to 0.8%, which is averaged out in the structure that is given."]}, "run_times": {"this_property": ["r²SCAN single point with electric field gradients (16 atoms, 147 k-points, spin-polarised): 23 s on 16 vCPUs (AMD EPYC).", "r²SCAN single point (16 atoms, 147 k-points, spin-polarised): 27 s on 16 vCPUs (AMD EPYC).", "Together these used 13 vCPU-minutes."]}}